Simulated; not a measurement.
{"formula": "LaPtAl6", "space_group": "P4/mmm", "property": "plasma frequency and Fermi velocity", "method": {"name": "r²SCAN", "program": "The DFT code and BoltzTraP2 26.3.1", "known_error": "In our tests on 28 metals, its plasma frequencies missed the measured ones by 13% in the median and were mostly too high, most of all in the magnets Fe and FeSn, at 1.7 and 2.6 times the measured."}, "notes": ["BoltzTraP2 interpolated the bands from 792 irreducible k-points. The sums over the Fermi surface are at 300 K, without spin–orbit coupling. The plasma frequency is Drude's, unscreened. All electrons are taken to have one mean free path λ, which isn't calculated. Correlations that make electrons heavier are left out."], "structure": {"cell": {"a": 4.318, "c": 8.378}, "sites": [["La", "1a", 0, 0, 0], ["Pt", "1b", 0, 0, 0.5], ["Al", "2h", 0.5, 0.5, 0.1495], ["Al", "4i", 0, 0.5, 0.3358]], "relaxed_in": "r²SCAN", "starting_structure": "a calculated one from the Alexandria database"}, "values": {"plasma_frequency_eV": 4.22, "rms_fermi_velocity_1e5_m_per_s": 7.99, "resistivity_times_mean_free_path_1e-16_ohm_m2": 23.4, "lowest_plasma_frequency_eV": 3.65, "highest_plasma_frequency_eV": 4.47, "resistivity_times_mean_free_path_along_best_axis_1e-16_ohm_m2": 21.7, "resistivity_times_mean_free_path_along_worst_axis_1e-16_ohm_m2": 27.7}, "ground_state": {"method": "r²SCAN", "program": "dft", "energy_above_hull_meV_per_atom": 0, "magnetic_order": "none"}, "notes_on_the_results": {"notes": ["The plasma frequency is 4.47 eV in the ab plane and 3.65 along c, with a root mean square of 4.22. On their own k-mesh, these sums have 0.21 states per eV and atom at the Fermi level.", "The resistivity times λ is 21.7 × 10⁻¹⁶ Ω m² in the ab plane and 27.7 along c, with a harmonic mean of 23.4."]}, "run_times": {"this_property": ["r²SCAN single point with band energies, 2 runs (8 atoms, 294 k-points): 11 s (bands at 60 k-points) and 14 s (bands at 135 k-points) on 4 vCPUs (AMD EPYC).", "r²SCAN single point with band energies, 5 runs (8 atoms, 294 k-points): from 9 s (bands at 320 k-points) to 12 s (bands at 792 k-points) on 16 vCPUs (AMD EPYC), summing to 54 s.", "BoltzTraP2, band interpolation and Boltzmann transport, 4 runs (8 atoms, 4 bands): from 5 s (60 irreducible k-points) to 11 s (792 irreducible k-points) on 4 vCPUs (AMD EPYC), summing to 30 s.", "Together these used 18 vCPU-minutes."]}}